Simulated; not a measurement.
{"material": "amorphous Sb₃₄Ge₂₉Te₃₇", "family": "selector and phase-change alloys", "design": {"base": "Ge", "second": "Te", "second_percent": 37, "third": "Sb", "third_percent": 34, "fourth": null, "fourth_percent": 0}, "nominal_atomic_percent": {"Ge": 29.0, "Sb": 34.0, "Te": 37.0}, "method": "One cell of this glass, which learned potentials quenched from the melt and DFT then relaxed. One cell's values scatter about the glass's. The melts were cooled under a load, which was chosen to bring six trial glasses near their measured densities. So fast a quench leaves more disorder than a real glass has, and the composition may really crystallise or unmix. The cells were relaxed in r²SCAN+rVV10 at one k-point, without spin, first by VASP and then more tightly by our DFT code, which moved this cell's atoms by up to 0.20 Å. The density, the neighbours, the spectrum and HSE06's levels are our DFT code's, of the cells as it left them. The moduli, the formation energy and any dielectric constant are VASP's, of the cells as VASP had left them. A cell counts as relaxed if no force is over 0.15 eV/Å. A learned potential proposes how the ions follow a strain or a field, and directions in which it slides are pinned. That can leave one cell's modulus a fifth too high. The moduli are Voigt's averages, an upper bound. Neighbours are counted within 0.4 Å of the sum of their covalent radii but not across four-membered rings, and their means are over the atoms. The mean bond length averages each kind of bond's median. The formation energy is from the elements' crystals and molecules, whose runs had their own cutoff and k-meshes, with no correction. The electrons' responses are plain r²SCAN's. The spectrum is our DFT code's, of independent electrons on a 2×2×2 mesh, with the empty bands raised by HSE06's shift. Tauc's line is fitted where α is 100,000 to 400,000 per cm. The index is at 1550 nm, from that spectrum alone. The index leaves out the defects' absorption, below the Tauc gap or under 0.25 eV in r²SCAN. A nearly gapless cell's index can be a fifth from the others'. In plain r²SCAN this cell's gap is 0.26 eV at Γ, but 0.03 eV on the spectrum's mesh, so a gap at Γ overstates its band gap.", "check_against_measurements": {"summary": "Against measurements on chalcogenide films and glasses, this method's mean error, and its root-mean-square error in a change, were: density 3% low and 4% (32 cases, and 1 with no value); Young's modulus 14% low and 20% (32 cases); index 7% high and 11% (18 cases); dielectric constant κ 4% high and 24% (8 cases, and 2 with no value); Tauc gap 22% low and 29% (27 cases). Over amorphous materials of all sorts, they were 1% high and 2% for 50 bond lengths, and 1% high and 13% for 53 coordination numbers. Between like materials the Tauc gap did no better than predicting no change. There were too few cases to judge dielectric constant κ. No formation energy or thermal conductivity was compared. The check didn't have our DFT code's relaxation, spectra and levels, so the errors with those are untested.", "properties": {"density": {"bar": "met", "least_change_taken_as_resolved": "10%"}, "Young's modulus": {"bar": "missed, with an error in a change of 20%, against a bar of 13% and 44% for predicting no change", "least_change_taken_as_resolved": "22%"}, "refractive index": {"bar": "missed, with an error in a change of 11%, against a bar of 3.5% and 22% for predicting no change", "least_change_taken_as_resolved": "13%"}, "mean bond length": {"bar": "missed, with an error in a change of 2.7% among films, against a bar of 2% and 22% for predicting no change", "least_change_taken_as_resolved": "4%"}, "mean coordination number": {"bar": "missed, with an error in a change of 13% (15% among films), against a bar of 10% and 69% for predicting no change", "least_change_taken_as_resolved": "17%"}}, "failed": {"Tauc gap, between like materials": "an error in a change of 29%, against a bar of 9% and 24% for predicting no change"}}, "atoms_in_the_cell": {"Ge": 29, "Sb": 34, "Te": 37}, "density_g_per_cm3": 5.779, "youngs_modulus_gpa": null, "mean_coordination": 2.92, "mean_bond_length_angstrom": 2.745, "formation_energy_ev_per_atom": 0.078, "refractive_index": 5.287, "tauc_gap_ev": 0.441, "bulk_modulus_gpa": null, "shear_modulus_gpa": null, "hse06_gap_between_levels_at_gamma_ev": 0.39, "failures": ["It gave no response to a field. As VASP had left it, its gap in r²SCAN is under 0.25 eV, which is too narrow for a finite field."], "structure_from_the_learned_potential": {"cubic_cell_side_angstrom": 14.592, "positions_angstrom": {"Ge": [[1.687, 5.794, 13.999], [12.65, 7.11, 12.282], [5.749, 5.711, 12.642], [3.396, 11.861, 12.265], [0.201, 13.171, 14.29], [9.907, 9.948, 10.772], [14.056, 1.16, 5.136], [1.954, 13.259, 6.344], [0.988, 14.387, 10.136], [3.737, 14.067, 1.22], [7.385, 7.996, 3.201], [9.934, 3.083, 8.853], [6.462, 6.739, 6.761], [10.882, 3.667, 11.146], [5.952, 0.205, 0.506], [12.907, 7.403, 0.227], [4.602, 7.884, 12.815], [9.607, 0.73, 13.993], [8.418, 14.236, 10.462], [2.235, 7.608, 12.362], [4.358, 0.503, 9.258], [13.341, 7.789, 8.36], [8.669, 13.527, 6.672], [2.409, 11.158, 3.24], [1.821, 8.644, 6.347], [9.401, 14.54, 3.155], [9.344, 9.962, 6.954], [14.027, 6.418, 10.255], [8.317, 6.849, 5.106]], "Sb": [[2.487, 9.02, 8.938], [5.356, 9.11, 7.038], [7.486, 2.93, 7.8], [11.691, 4.261, 7.167], [14.331, 10.218, 9.016], [13.623, 3.898, 2.124], [11.334, 13.807, 6.948], [13.596, 0.43, 1.326], [1.687, 2.854, 7.781], [7.725, 6.244, 9.048], [8.265, 5.737, 13.759], [10.669, 6.495, 1.396], [11.811, 5.592, 3.854], [1.224, 10.091, 12.185], [10.608, 8.143, 5.525], [0.795, 10.627, 0.388], [5.674, 9.826, 4.271], [12.322, 4.073, 14.104], [6.635, 2.785, 0.804], [2.681, 0.971, 3.164], [6.602, 1.854, 10.399], [3.085, 8.491, 3.952], [10.828, 6.898, 8.062], [9.464, 9.09, 1.898], [3.968, 5.194, 3.373], [7.085, 11.53, 13.679], [2.082, 6.372, 10.032], [6.184, 6.222, 1.697], [12.563, 10.027, 0.406], [7.573, 9.328, 8.866], [1.385, 2.246, 0.883], [0.433, 13.609, 3.844], [0.385, 6.455, 1.696], [12.372, 12.215, 4.033]], "Te": [[4.074, 11.498, 0.988], [5.91, 13.986, 12.606], [2.558, 2.008, 10.61], [8.543, 2.852, 12.535], [4.43, 5.163, 6.158], [4.432, 8.219, 0.788], [11.08, 11.128, 8.536], [7.183, 12.719, 8.661], [8.592, 11.547, 4.985], [7.418, 13.126, 1.838], [5.431, 10.077, 11.57], [3.75, 1.191, 6.753], [5.284, 2.602, 3.316], [12.234, 1.322, 13.411], [11.16, 13.036, 1.627], [8.498, 8.702, 13.854], [0.301, 10.84, 6.263], [10.23, 6.304, 11.473], [9.409, 2.247, 1.65], [9.272, 4.467, 4.649], [13.849, 13.101, 11.839], [13.427, 4.002, 9.498], [11.453, 1.429, 4.98], [0.802, 3.375, 4.902], [3.928, 4.252, 13.976], [3.035, 12.67, 9.535], [10.815, 0.592, 9.438], [0.233, 3.952, 12.758], [13.19, 9.656, 3.219], [9.508, 12.257, 12.176], [14.299, 0.771, 7.791], [2.341, 0.033, 13.663], [0.01, 6.762, 6.298], [7.57, 1.008, 5.631], [5.373, 4.908, 10.171], [4.094, 12.517, 4.908], [12.462, 9.682, 11.759]]}}, "structure_relaxed_by_dft": {"cubic_cell_side_angstrom": 14.661, "positions_angstrom": {"Ge": [[1.759, 5.7, 13.941], [12.656, 7.063, 12.365], [5.911, 5.622, 12.734], [3.45, 11.859, 12.393], [0.212, 13.128, 14.119], [9.872, 9.934, 10.837], [14.171, 1.163, 5.259], [1.927, 13.47, 6.276], [1.101, 14.638, 10.517], [3.716, 14.169, 1.013], [7.44, 8.089, 3.295], [9.88, 3.114, 8.825], [6.451, 6.963, 6.745], [10.819, 3.581, 11.171], [6.052, 0.145, 0.44], [12.919, 7.351, 0.27], [4.721, 7.785, 12.926], [9.579, 0.854, 13.959], [8.68, 14.217, 11.377], [2.349, 7.551, 12.371], [4.137, 0.735, 9.086], [13.387, 7.897, 8.403], [8.815, 13.718, 6.835], [2.436, 11.304, 3.295], [1.856, 8.794, 6.335], [9.483, 14.556, 3.176], [9.387, 9.946, 7.1], [14.072, 6.481, 10.303], [8.348, 6.917, 5.196]], "Sb": [[2.484, 9.155, 8.955], [5.33, 9.322, 6.858], [7.463, 2.967, 7.625], [11.672, 4.386, 7.245], [14.423, 10.275, 9.053], [13.814, 3.768, 2.019], [11.456, 13.996, 7.111], [13.709, 0.338, 1.116], [1.608, 3.111, 7.841], [7.613, 6.676, 9.121], [8.476, 5.405, 13.861], [10.714, 6.423, 1.523], [11.734, 5.475, 4.037], [1.284, 10.014, 12.261], [10.731, 8.082, 5.608], [0.733, 10.605, 0.349], [5.755, 9.995, 4.118], [12.493, 3.966, 14.047], [6.718, 2.707, 0.888], [2.533, 0.994, 2.962], [6.637, 1.265, 9.776], [3.145, 8.634, 3.924], [10.851, 7.013, 8.225], [9.573, 9.04, 1.97], [4.074, 5.245, 3.39], [7.102, 11.294, 13.969], [2.066, 6.479, 9.968], [6.214, 6.341, 1.763], [12.554, 10.013, 0.385], [7.37, 9.68, 8.893], [1.32, 2.284, 0.747], [0.432, 13.686, 3.839], [0.403, 6.344, 1.56], [12.433, 12.199, 4.066]], "Te": [[4.019, 11.572, 0.934], [6.082, 13.862, 12.601], [2.876, 2.491, 10.536], [8.422, 2.848, 12.463], [4.52, 5.269, 6.184], [4.294, 8.142, 0.807], [11.025, 11.293, 8.73], [7.398, 13.177, 9.032], [8.605, 11.667, 5.235], [7.337, 13.25, 2.07], [5.555, 10.016, 11.796], [3.628, 1.454, 6.627], [5.378, 2.622, 3.36], [12.255, 1.231, 13.336], [11.288, 13.024, 1.667], [8.401, 8.598, 14.106], [0.328, 11.002, 6.317], [10.222, 6.23, 11.59], [9.508, 2.218, 1.676], [9.178, 4.476, 4.697], [13.851, 12.909, 11.707], [13.421, 4.06, 9.503], [11.568, 1.505, 5.118], [0.801, 3.392, 4.876], [4.011, 4.189, 14.087], [3.076, 12.943, 9.622], [10.898, 0.737, 9.509], [0.262, 3.973, 12.595], [13.208, 9.646, 3.193], [9.637, 11.985, 12.63], [14.457, 0.887, 7.996], [2.349, 14.526, 13.399], [0.029, 6.888, 6.346], [7.557, 0.94, 5.612], [5.556, 4.937, 10.191], [4.085, 12.696, 4.94], [12.39, 9.585, 11.793]]}}, "structure_as_vasp_had_left_it": {"cubic_cell_side_angstrom": 14.657, "positions_angstrom": {"Ge": [[1.737, 5.73, 14.001], [12.69, 7.08, 12.329], [5.845, 5.544, 12.674], [3.42, 11.872, 12.456], [0.211, 13.142, 14.196], [9.874, 9.944, 10.853], [14.166, 1.121, 5.267], [1.958, 13.465, 6.293], [1.095, 14.647, 10.519], [3.739, 14.165, 1.106], [7.432, 8.008, 3.241], [9.895, 3.094, 8.809], [6.463, 6.889, 6.738], [10.825, 3.561, 11.168], [6.049, 0.176, 0.448], [12.891, 7.37, 0.233], [4.743, 7.776, 12.846], [9.563, 0.855, 13.997], [8.645, 14.315, 11.207], [2.342, 7.564, 12.405], [4.117, 0.75, 9.126], [13.391, 7.892, 8.405], [8.779, 13.699, 6.798], [2.432, 11.278, 3.32], [1.884, 8.748, 6.329], [9.49, 14.596, 3.161], [9.365, 9.981, 7.089], [14.096, 6.468, 10.291], [8.337, 6.848, 5.157]], "Sb": [[2.533, 9.117, 8.941], [5.376, 9.273, 6.842], [7.517, 2.98, 7.514], [11.704, 4.364, 7.232], [14.476, 10.257, 9.07], [13.735, 3.807, 2.059], [11.434, 13.946, 7.071], [13.677, 0.355, 1.185], [1.578, 3.103, 7.841], [7.619, 6.558, 9.116], [8.368, 5.491, 13.78], [10.663, 6.425, 1.451], [11.839, 5.584, 3.925], [1.267, 10.029, 12.28], [10.654, 8.092, 5.648], [0.73, 10.595, 0.39], [5.77, 9.938, 4.083], [12.421, 3.977, 14.072], [6.7, 2.743, 0.924], [2.548, 1.021, 3.029], [6.625, 1.399, 9.745], [3.155, 8.579, 3.897], [10.845, 6.977, 8.25], [9.56, 9.048, 1.963], [3.98, 5.265, 3.443], [7.165, 11.391, 13.886], [2.097, 6.454, 10.0], [6.188, 6.217, 1.757], [12.531, 10.034, 0.395], [7.393, 9.599, 8.928], [1.331, 2.291, 0.775], [0.456, 13.653, 3.831], [0.344, 6.402, 1.604], [12.454, 12.193, 4.111]], "Te": [[4.022, 11.572, 0.991], [6.035, 13.973, 12.587], [2.822, 2.503, 10.577], [8.43, 2.871, 12.491], [4.471, 5.242, 6.235], [4.424, 8.151, 0.755], [11.045, 11.264, 8.705], [7.331, 13.184, 8.975], [8.586, 11.646, 5.19], [7.427, 13.209, 1.957], [5.491, 10.099, 11.733], [3.621, 1.413, 6.652], [5.287, 2.598, 3.372], [12.244, 1.234, 13.362], [11.297, 13.03, 1.701], [8.474, 8.702, 14.026], [0.367, 10.966, 6.32], [10.287, 6.223, 11.541], [9.535, 2.276, 1.673], [9.327, 4.443, 4.686], [13.865, 12.94, 11.766], [13.453, 4.033, 9.515], [11.564, 1.47, 5.096], [0.774, 3.375, 4.887], [3.935, 4.157, 14.127], [3.083, 12.934, 9.675], [10.897, 0.694, 9.506], [0.224, 3.996, 12.664], [13.165, 9.626, 3.211], [9.678, 12.118, 12.521], [14.438, 0.852, 8.018], [2.346, 14.585, 13.512], [0.037, 6.864, 6.351], [7.535, 0.914, 5.53], [5.522, 4.776, 10.128], [4.116, 12.652, 4.96], [12.401, 9.616, 11.794]]}}, "notes_on_the_results": {"why_null": "Values of youngs_modulus_gpa, bulk_modulus_gpa and shear_modulus_gpa that aren't known to be sound are left out."}, "run_times": ["melt and quench on a learned NEP in LAMMPS, and an anneal on PET-MAD-S 1.6, 6 runs (100 atoms): 692 to 1,111 s each on 4 vCPUs (AMD EPYC, Intel Xeon).", "r²SCAN+rVV10 relaxation in our DFT code, 6 runs (100 atoms): 57 to 95 s each on 8 vCPUs (AMD EPYC).", "r²SCAN optical spectrum and HSE06 levels in our DFT code, 6 runs (100 atoms): 121 to 206 s each on 16 vCPUs (AMD EPYC, Intel Xeon)."]}